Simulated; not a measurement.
{"formula": "Ca2Ta2O7", "space_group": "Fd-3m", "property": "Seebeck coefficient against doping and temperature", "of": {"carriers": "holes"}, "method": {"name": "Boltzmann equation at a constant relaxation time, on r²SCAN's bands with spin–orbit coupling", "program": "The DFT code and BoltzTraP2 26.3.1", "known_error": "In our only tests with gaps over 1 eV in r²SCAN, on three oxides and TiCoSb, whose gaps reach 2.2 eV, it fell short of all 14 measured coefficients, typically by a third."}, "notes": ["BoltzTraP2 interpolated the bands from 27 k-points that symmetry leaves distinct, and misses further points near the edges by about 1 meV.", "Each mass is that of one parabolic band with as many holes and the same conductivity or Seebeck coefficient.", "While one sign of carrier conducts, the coefficient depends on how the relaxation time changes with energy, and not on its length. The second set of values has scattering in proportion to the density of states, which in doped crystals missed measurements by more, nearly always falling short, and sometimes had the wrong sign.", "Doping only moves the Fermi level in the static crystal's bands, which is crude at 10²¹ per cm³. Phonon drag and polarons are left out, and whether the crystal can be so doped or so heated isn't calculated.", "The remaining notes are on the crystal's structure and ground state.", "A real form can lie above another if it is made at high pressure or temperature. DFT can also misrank two forms, as r²SCAN puts rutile above anatase, and hcp Co above bcc.", "The gap in r²SCAN is typically 20 to 30% too narrow, by our tests."], "caution": "Some of these results are doubtful; see the notes after them.", "structure": {"origin_choice": 2, "cell": {"a": 10.432}, "sites": [["Ca", "16c", 0, 0, 0], ["Ta", "16d", 0.5, 0.5, 0.5], ["O", "8a", 0.125, 0.125, 0.125], ["O", "48f", 0.4326, 0.125, 0.125]], "relaxed_in": "r²SCAN", "starting_structure": "a measured one from the Crystallography Open Database"}, "values": {"net_doping_per_cm3": [1e+18, 1e+19, 1e+20, 1e+21], "seebeck_coefficient_microvolt_per_K": {"300 K": [697, 499, 304, 132], "600 K": [783, 585, 387, 195], "900 K": [819, 621, 423, 225]}, "seebeck_coefficient_with_scattering_by_density_of_states_microvolt_per_K": {"300 K": [617, 419, 228, 72], "600 K": [726, 528, 332, 151], "900 K": [800, 602, 405, 219]}, "conductivity_over_relaxation_time_1e18_per_ohm_m_s": {"300 K": [0.0096, 0.096, 0.95, 8.5], "600 K": [0.0071, 0.071, 0.7, 6.4], "900 K": [0.0054, 0.054, 0.53, 5.0]}, "fermi_level_below_the_valence_band_top_eV": {"300 K": [-0.14, -0.08, -0.02, 0.06], "600 K": [-0.35, -0.23, -0.11, 0.02], "900 K": [-0.58, -0.41, -0.23, -0.04]}, "conductivity_mass_in_electron_masses": {"300 K": [2.9, 2.9, 3.0, 3.3], "600 K": [4.0, 4.0, 4.0, 4.4], "900 K": [5.3, 5.3, 5.3, 5.7]}, "seebeck_mass_in_electron_masses": {"300 K": [4.8, 4.8, 4.9, 5.1], "600 K": [4.7, 4.7, 4.7, 4.6], "900 K": [4.2, 4.2, 4.1, 4.0]}, "highest_power_factor_over_relaxation_time_1e10_W_per_m_K2_s": {"300 K": 15, "600 K": 24, "900 K": 25}, "doping_at_that_power_factor_per_cm3": {"300 K": 8e+20, "600 K": 1e+21, "900 K": 1e+21}, "seebeck_coefficient_at_that_power_factor_microvolt_per_K": {"300 K": 145, "600 K": 195, "900 K": 225}, "gap_of_these_bands_eV": 2.72}, "ground_state": {"method": "r²SCAN", "program": "dft", "energy_above_hull_meV_per_atom": 15, "magnetic_order": "none"}, "notes_on_the_results": {"notes": ["The bands have a gap of 2.72 eV, against a gap of 2.77 eV without spin–orbit coupling.", "Within 0.3 eV of their top, the valence bands have maxima at Γ (one valley, shared by 2 bands) and at Γ (one valley, 0.02 eV lower).", "The highest power factor is sought among the dopings of 10¹⁷ to 10²¹ per cm³ that give the coefficient the carriers' own sign, and leave the Fermi level within 0.5 eV of the gap. At 600 and 900 K it is still rising at one of those limits.", "The remaining notes are on the crystal's structure and ground state.", "The crystal lies 15 meV per atom above another structure of this formula, one built by analogy with a form of Ca₂Nb₂O₇, in space group P2_1."]}, "run_times": {"this_property": ["r²SCAN+SOC single point with band energies, 2 runs (22 atoms, 3×3×3 k-mesh): 24 s (bands at 10 k-points) and 64 s (bands at 39 k-points) on 16 vCPUs (AMD EPYC).", "r²SCAN+SOC single point with band energies (22 atoms, 3×3×3 k-mesh, bands at 2 k-points): 30 s on 4 vCPUs (AMD EPYC).", "BoltzTraP2, band interpolation and Boltzmann transport (22 atoms, 14 bands, 27 irreducible k-points): 7 s on 4 vCPUs (AMD EPYC).", "BoltzTraP2, band interpolation and search for valleys (22 atoms, 14 bands, 27 irreducible k-points): 3 s on 4 vCPUs (AMD EPYC).", "Together these used 26 vCPU-minutes."]}}